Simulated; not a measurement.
{"formula": "V7Al45", "space_group": "C2/m", "property": "surface energy and work function", "of": {"face": "(1 0 0)", "termination": "half a plane of V, with Al at 0.52 Å beneath it as cut"}, "method": {"name": "r²SCAN on a slab", "program": "dft", "known_error": "In our r²SCAN tests, work functions were 0.2 eV too low on average and up to 0.7 (37 faces of 16 crystals), and five elements' mean surface energies within 21% of measurement; compounds' are untested."}, "notes": ["The surface stress is rough: in our test on one face of a metal, it went from 0.8 to 1.9 N/m with the mesh and the thickness.", "The cut leaves half of one plane on each side, and a face that ends in a whole plane can have very different values.", "The cut breaks 33.7 Al–Al (2.67 to 3.08 Å) and 14.4 V–Al (2.53 to 2.89 Å) bonds per nm², for the two new faces together.", "The slab is bare and stoichiometric. A learned potential (PET-OMat) chose its cut and starting positions, from which r²SCAN relaxed it. A reconstruction may have been missed, and no other thickness was tried."], "structure": {"cell": {"a": 20.714, "b": 7.551, "c": 11.014, "beta": 107.03}, "sites": [["V", "2a", 0, 0, 0], ["V", "4i", 0.2511, 0, 0.2402], ["V", "8j", 0.0856, 0.3307, 0.4185], ["Al", "2d", 0, 0.5, 0.5], ["Al", "4i", 0.0823, 0, 0.4417], ["Al", "4i", 0.0894, 0, 0.8474], ["Al", "4i", 0.1288, 0, 0.1135], ["Al", "4i", 0.2246, 0, 0.9934], ["Al", "4i", 0.2926, 0, 0.5099], ["Al", "4i", 0.375, 0, 0.3628], ["Al", "4i", 0.385, 0, 0.7731], ["Al", "4i", 0.4787, 0, 0.2434], ["Al", "8j", 0.0361, 0.1864, 0.2054], ["Al", "8j", 0.0452, 0.1944, 0.6229], ["Al", "8j", 0.0686, 0.3162, 0.9896], ["Al", "8j", 0.1645, 0.3064, 0.8548], ["Al", "8j", 0.1801, 0.1853, 0.3507], ["Al", "8j", 0.1899, 0.1867, 0.6195], ["Al", "8j", 0.2056, 0.3135, 0.1321]], "relaxed_in": "r²SCAN", "starting_structure": "a calculated one from the Materials Project", "slab": {"atoms": 104, "thickness_A": 19.8, "surface_cell": {"a": 7.55, "b": 11.01, "gamma": 90.0}}}, "values": {"surface_energy_J_per_m2": 1.49, "work_function_eV": 4.06, "tensile_surface_stress_averaged_over_directions_N_per_m": 1.4, "outer_atoms_move_out_from_slab_middle_A": {"V": -0.07}}, "ground_state": {"method": "r²SCAN", "program": "dft", "energy_above_hull_meV_per_atom": 17, "magnetic_order": "none"}, "notes_on_the_results": {"notes": ["Another cut of this face gives 1.43 J/m², as the mean of its two sides.", "Another cut of this face gives 1.46 J/m², as the mean of its two sides."]}, "run_times": {"this_property": ["The learned potential PET-OMat, first guess at the structure, which DFT may not use (52 atoms): 11 s on 4 vCPUs (AMD EPYC).", "The learned potential PET-OMat, screening and relaxations of candidate slabs, 4 runs: from 94 s (at most 112 atoms, 1 face) to 6.2 min (at most 112 atoms, 8 faces) on 16 vCPUs (AMD EPYC), summing to 15 min.", "r²SCAN relaxation in a fixed cell, 8 runs (cell with vacuum): from 4.0 min (52 atoms, 25 k-points, 6 steps) to 16 min (104 atoms, 20 k-points, 5 steps) on 16 vCPUs, summing to 82 min.", "r²SCAN single point, 12 runs: from 64 s (52 atoms, 64 k-points, cell with vacuum) to 14 min (104 atoms, 140 k-points) on 16 vCPUs, summing to 52 min.", "Together these used 40 vCPU-hours.", "These runs were for 8 cuts of its faces together."]}}